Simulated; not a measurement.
{"formula": "Pt6Cu5Si", "space_group": "Cmmm", "property": "Bader charges", "method": {"name": "r²SCAN, with Bader's analysis of the density", "program": "our DFT code", "known_error": "In our tests on over 100 crystals, our DFT code's and VASP's mean charges of an element differed by 0.01 e in the median, and by about 0.3 e at most, in perchlorates, where our DFT code's match a calculation with all the electrons."}, "notes": ["Sites are numbered by element in the order of the structure's list, and are given only where an element's atoms differ by 0.05 e or more.", "A Bader charge is not an oxidation state: in a salt it's usually smaller, and in an alloy it also counts how the atoms share the space.", "Our own script averages the atoms' charges, and gives any maximum of the density on a bond between two like atoms of a non-metal or metalloid to those atoms.", "Electrons between the atoms, as in an electride, count as an atom's unless the density has a maximum there.", "The values leave out spin–orbit coupling."], "caution": "The crystal's structure or ground state is in some doubt; see the notes after the results.", "structure": {"cell": {"a": 3.976, "b": 11.93, "c": 6.788}, "sites": [["Pt", "4k", 0, 0, 0.2721], ["Pt", "8n", 0, 0.3369, 0.252], ["Cu", "2b", 0.5, 0, 0], ["Cu", "4i", 0, 0.1645, 0], ["Cu", "4j", 0, 0.1761, 0.5], ["Si", "2c", 0.5, 0, 0.5]], "relaxed_in": "r²SCAN", "starting_structure": "a calculated one from the Alexandria database"}, "values": {"mean_charges_e": {"Pt": -0.55, "Cu": 0.39, "Si": 1.32}, "charges_of_unlike_sites_e": {"Pt1": -0.6, "Pt2": -0.52}, "mean_basin_volumes_Å3": {"Pt": 17.1, "Cu": 10.0, "Si": 8.7}}, "ground_state": {"method": "r²SCAN", "program": "our DFT code", "energy_above_hull_meV_per_atom": 11, "magnetic_order": "none"}, "notes_on_the_results": {"notes": ["The remaining notes are on the crystal's structure and ground state.", "The crystal lies 11 meV per atom above another structure of this formula, one built by analogy with a form of Pt₆Cu₅Sn, in space group Immm."]}, "run_times": {"this_property": ["Our DFT code, r²SCAN single point with Bader charges (12 atoms, 540 k-points): 74 s on 4 vCPUs (Intel Xeon)."]}}